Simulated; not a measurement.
{"material": "amorphous Ga₄₇In₃₁Zn₂₂ oxide", "family": "amorphous oxide semiconductors", "design": {"base": "Ga", "second": "Zn", "second_percent": 22, "third": "In", "third_percent": 31, "fourth": null, "fourth_percent": 0}, "nominal_atomic_percent": {"Ga": 19.67, "In": 12.97, "O": 58.16, "Zn": 9.21}, "method": "One cell of this glass, which learned potentials quenched from the melt and DFT then relaxed. One cell's values scatter about the glass's. Springs kept the hot anions from pairing. So fast a quench leaves more disorder than a real glass has, and the composition may really crystallise or unmix. VASP then calculated the cells in r²SCAN+rVV10 at one k-point, without spin. A cell counts as relaxed if no force is over 0.15 eV/Å. A learned potential proposes how the ions follow a strain or a field, and directions in which it slides are pinned. That can leave one cell's modulus a fifth too high. The moduli are Voigt's averages, an upper bound. Neighbours are counted within 1.32 times the cation's usual distance to its three nearest anions, and their means are over the cations. The mean bond length averages each kind of bond's median. The formation energy is from the elements' crystals and molecules, whose runs had their own cutoff and k-meshes, with no correction. The electrons' responses are plain r²SCAN's. ε∞ is from our DFT code, by perturbation theory on a 3×3×3 mesh, with the cells as VASP had relaxed them. The ions' part of κ is VASP's, with Born charges from a finite field at one k-point. The spectrum is VASP's, of independent electrons on a 3×3×3 mesh, with the empty bands raised by HSE06's shift. Tauc's line is fitted where α is 30,000 to 200,000 per cm, and no gap is given where it ends well below the cells' lowest transitions. The index is at 633 nm, from our DFT code's ε∞, with that spectrum's dispersion.", "check_against_measurements": {"summary": "Against measurements on dense films and bulk glasses of oxides and oxynitrides, this method's mean error, and its root-mean-square error in a change, were: density 1% low and 5% (45 cases); Young's modulus 18% low and 21% (29 cases); index 1% high and 3% (34 cases); dielectric constant κ 3% low and 37% (76 cases); Tauc gap 13% low and 23% (31 cases, and 1 with no value). Over amorphous materials of all sorts, they were 1% high and 2% for 50 bond lengths, and 1% high and 13% for 53 coordination numbers. No formation energy or thermal conductivity was compared. Those cases had ε∞ from VASP's finite field at one k-point, so the index and κ with our DFT code's ε∞ haven't been compared with measurements.", "properties": {"density": {"bar": "met", "least_change_taken_as_resolved": "12%"}, "Young's modulus": {"bar": "missed, with an error in a change of 21% (23% among films), against a bar of 11% and 64% for predicting no change", "least_change_taken_as_resolved": "26%"}, "refractive index": {"bar": "missed, with an error in a change of 4.1% among films, against a bar of 3.5% and 19% for predicting no change", "least_change_taken_as_resolved": "7%"}, "dielectric constant κ": {"bar": "missed, with an error in a change of 37% (45% among films), against a bar of 15% and 90% for predicting no change", "least_change_taken_as_resolved": "57%"}, "mean bond length": {"bar": "missed, with an error in a change of 2.7% among films, against a bar of 2% and 22% for predicting no change", "least_change_taken_as_resolved": "4%"}, "mean coordination number": {"bar": "missed, with an error in a change of 13% (15% among films), against a bar of 10% and 69% for predicting no change", "least_change_taken_as_resolved": "17%"}}}, "atoms_in_the_cell": {"Ga": 20, "In": 12, "O": 57, "Zn": 9}, "density_g_per_cm3": 5.799, "youngs_modulus_gpa": 105.16, "mean_coordination": 4.829, "mean_bond_length_angstrom": 2.007, "formation_energy_ev_per_atom": -1.866, "static_dielectric_constant": 12.358, "refractive_index": 2.018, "bulk_modulus_gpa": 105.429, "shear_modulus_gpa": 39.422, "electronic_dielectric_constant": 3.91, "hse06_gap_between_levels_at_gamma_ev": 2.839, "failures": [], "structure_from_the_learned_potential": {"cubic_cell_side_angstrom": 10.733, "positions_angstrom": {"Ga": [[8.791, 1.472, 4.149], [9.089, 5.243, 2.667], [1.467, 5.91, 2.637], [4.155, 0.855, 0.314], [6.621, 10.223, 4.689], [9.849, 9.482, 6.099], [0.927, 3.705, 6.292], [4.973, 1.67, 3.351], [2.682, 3.281, 4.244], [3.547, 3.591, 1.57], [10.14, 0.952, 8.504], [4.938, 7.927, 2.877], [3.393, 5.622, 9.707], [8.881, 4.619, 5.774], [3.511, 9.712, 5.139], [7.018, 8.729, 7.375], [2.261, 8.316, 7.847], [9.986, 8.593, 8.925], [0.999, 6.803, 5.749], [8.151, 8.002, 0.623]], "In": [[10.114, 0.396, 0.812], [5.207, 8.297, 10.247], [6.445, 5.53, 8.17], [6.15, 5.116, 1.173], [10.576, 8.522, 2.718], [4.533, 0.447, 8.047], [2.246, 8.776, 0.326], [7.705, 7.525, 4.036], [1.727, 2.816, 9.37], [7.036, 10.679, 1.663], [4.265, 3.546, 6.756], [0.031, 5.742, 10.729]], "O": [[6.493, 9.065, 3.074], [1.709, 4.912, 9.677], [4.98, 0.483, 1.879], [1.175, 2.4, 4.993], [2.945, 2.017, 2.857], [5.781, 2.286, 7.378], [6.91, 9.464, 10.645], [9.872, 3.976, 10.275], [5.266, 3.377, 2.276], [8.506, 1.847, 8.417], [4.506, 4.594, 8.607], [2.591, 4.383, 5.837], [1.924, 10.464, 4.73], [0.035, 4.862, 2.1], [8.85, 8.552, 7.431], [8.969, 9.479, 1.567], [1.079, 8.646, 9.249], [3.968, 8.06, 4.455], [8.249, 0.159, 5.51], [4.057, 8.257, 1.35], [10.683, 5.217, 5.89], [8.187, 1.31, 0.523], [9.412, 10.237, 9.527], [1.167, 7.118, 1.215], [3.651, 10.119, 10.039], [1.055, 9.985, 1.686], [8.332, 5.56, 4.35], [2.591, 6.825, 6.769], [0.564, 8.321, 6.672], [5.506, 5.314, 6.081], [9.461, 8.692, 4.477], [10.687, 0.214, 6.922], [6.629, 8.518, 5.59], [4.085, 5.154, 0.612], [9.412, 7.294, 10.121], [7.857, 4.166, 1.964], [6.919, 4.309, 9.97], [4.897, 0.198, 4.799], [2.912, 1.868, 7.657], [1.058, 7.114, 3.934], [0.501, 1.288, 9.98], [8.277, 4.956, 7.441], [3.169, 2.432, 0.144], [5.873, 6.313, 3.159], [5.534, 1.222, 9.861], [6.051, 7.528, 8.353], [2.754, 4.676, 2.955], [0.264, 2.978, 7.807], [6.491, 10.417, 7.803], [3.391, 7.451, 9.438], [7.021, 1.102, 3.482], [8.637, 2.835, 5.397], [4.58, 3.011, 4.696], [8.901, 7.054, 2.214], [6.61, 6.981, 0.448], [10.118, 1.14, 2.942], [3.389, 9.633, 7.053]], "Zn": [[1.661, 0.89, 6.302], [4.263, 6.727, 5.845], [5.543, 4.65, 4.11], [1.336, 0.833, 3.244], [7.513, 1.601, 6.757], [9.223, 3.708, 8.531], [5.791, 2.977, 9.293], [7.464, 0.34, 9.502], [8.352, 3.196, 0.393]]}}, "structure_relaxed_by_dft": {"cubic_cell_side_angstrom": 10.695, "positions_angstrom": {"Ga": [[8.754, 1.47, 4.127], [9.08, 5.195, 2.674], [1.488, 5.911, 2.657], [4.128, 0.859, 0.316], [6.579, 10.179, 4.662], [9.789, 9.45, 6.062], [0.902, 3.667, 6.274], [4.963, 1.662, 3.34], [2.681, 3.283, 4.241], [3.536, 3.587, 1.575], [10.111, 0.954, 8.459], [4.912, 7.895, 2.854], [3.38, 5.614, 9.672], [8.841, 4.609, 5.773], [3.472, 9.674, 5.113], [6.949, 8.701, 7.324], [2.284, 8.295, 7.862], [9.984, 8.534, 8.811], [1.016, 6.773, 5.77], [8.141, 7.964, 0.579]], "In": [[10.086, 0.374, 0.782], [5.186, 8.287, 10.196], [6.433, 5.524, 8.169], [6.138, 5.093, 1.173], [10.552, 8.493, 2.711], [4.502, 0.47, 8.023], [2.235, 8.77, 0.34], [7.671, 7.488, 3.995], [1.696, 2.826, 9.346], [7.006, 10.636, 1.642], [4.255, 3.557, 6.74], [0.029, 5.722, 0.015]], "O": [[6.472, 9.032, 3.041], [1.686, 4.921, 9.613], [4.946, 0.454, 1.879], [1.161, 2.384, 4.954], [2.932, 2.021, 2.839], [5.76, 2.295, 7.361], [6.89, 9.427, 10.583], [9.881, 3.93, 10.271], [5.268, 3.351, 2.253], [8.459, 1.837, 8.392], [4.51, 4.577, 8.597], [2.565, 4.375, 5.843], [1.867, 10.393, 4.703], [0.079, 4.817, 2.131], [8.768, 8.507, 7.372], [8.95, 9.43, 1.552], [1.092, 8.653, 9.253], [3.931, 8.027, 4.42], [8.211, 0.143, 5.483], [4.037, 8.24, 1.328], [10.641, 5.2, 5.883], [8.162, 1.284, 0.512], [9.387, 10.175, 9.461], [1.161, 7.106, 1.226], [3.633, 10.093, 9.974], [1.069, 9.967, 1.698], [8.273, 5.528, 4.34], [2.627, 6.829, 6.747], [0.507, 8.251, 6.75], [5.524, 5.3, 6.067], [9.418, 8.65, 4.445], [10.645, 0.211, 6.87], [6.551, 8.454, 5.543], [4.067, 5.16, 0.624], [9.393, 7.243, 10.036], [7.832, 4.122, 1.979], [6.931, 4.3, 9.943], [4.857, 0.207, 4.794], [2.89, 1.884, 7.623], [1.055, 7.111, 3.954], [0.531, 1.254, 9.94], [8.259, 4.964, 7.444], [3.153, 2.444, 0.133], [5.859, 6.286, 3.133], [5.522, 1.218, 9.836], [5.968, 7.507, 8.299], [2.792, 4.692, 2.974], [0.227, 2.937, 7.787], [6.444, 10.397, 7.743], [3.377, 7.439, 9.401], [6.981, 1.103, 3.462], [8.597, 2.822, 5.393], [4.576, 3.003, 4.691], [8.884, 7.0, 2.184], [6.587, 6.945, 0.41], [10.072, 1.137, 2.907], [3.363, 9.63, 7.026]], "Zn": [[1.663, 0.878, 6.28], [4.323, 6.752, 5.839], [5.581, 4.623, 4.11], [1.324, 0.838, 3.222], [7.47, 1.598, 6.728], [9.155, 3.694, 8.546], [5.782, 2.971, 9.279], [7.449, 0.33, 9.443], [8.337, 3.16, 0.412]]}}, "run_times": ["r²SCAN response to a field in our DFT code, 4 runs (98 atoms): 26 to 30 s each on one H100."]}